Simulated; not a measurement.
{"formula": "RbNaLiBr3", "space_group": "C2/m", "property": "effective masses", "method": {"name": "r²SCAN+rVV10 without spin–orbit coupling or phonons, as the bare bands' conductivity masses, averaged over each edge's carriers at 300 K", "program": "The DFT code and BoltzTraP2 26.3.1", "known_error": "We have no test on bands as narrow as its holes', whose masses depend strongly on the functional, and whose real carriers often hop as small polarons, while in our tests the electrons' masses of 12 semiconductors were 8% off HSE06's."}, "notes": ["A carrier's mass is the harmonic mean over directions.", "The distance to the next band is the least at one k-point, among the states within 0.1 eV of the edge.", "Coordinates of k are in the reciprocal axes of the conventional cell.", "The remaining notes are on the crystal's structure and ground state.", "The gap of a halide in r²SCAN+rVV10 is typically 25 to 35% too narrow, by our tests."], "structure": {"cell": {"a": 19.929, "b": 4.395, "c": 8.294, "beta": 101.35}, "sites": [["Rb", "4i", 0.1409, 0, 0.4434], ["Na", "4i", 0.1687, 0, 0.9537], ["Li", "4i", 0.4785, 0, 0.1595], ["Br", "4i", 0.0389, 0, 0.7204], ["Br", "4i", 0.2814, 0, 0.2425], ["Br", "4i", 0.398, 0, 0.8806]], "relaxed_in": "r²SCAN+rVV10", "starting_structure": "a calculated one from the Alexandria database"}, "values": {"electron_mass_mₑ": 0.4, "electron_masses_by_direction_mₑ": {"at 4° from the normal to the ab plane": 0.37, "along b": 0.39, "at 4° from a": 0.44}, "electron_density_of_states_mass_mₑ": 0.39, "effective_density_of_conduction_states_at_300_K_per_cm3": 6.1e+18, "conduction_bottom_at": "Γ", "distance_to_the_next_conduction_band_eV": 1.29, "hole_mass_mₑ": 14, "hole_masses_by_direction_mₑ": {"at 29° from [101]": 11, "along b": 15, "at 17° from [10−1]": 18}, "hole_density_of_states_mass_mₑ": 19, "effective_density_of_valence_states_at_300_K_per_cm3": 2e+21, "valence_top_at": "near k = (0.58, 0.31, 0.34)", "distance_to_the_next_valence_band_eV": 0.0}, "ground_state": {"method": "r²SCAN+rVV10", "program": "dft", "energy_above_hull_meV_per_atom": 36, "magnetic_order": "none"}, "notes_on_the_results": {"notes": ["The valence band comes within 0.02 eV of its top at Γ too."]}, "run_times": {"this_property": ["r²SCAN+rVV10 single point with band energies, 6 runs (12 atoms, 36 k-points): from 8 s (bands at 48 k-points) to 23 s (bands at 320 k-points) on 16 vCPUs (Intel Xeon), summing to 90 s.", "r²SCAN+rVV10 single point with band energies (12 atoms, 36 k-points, bands at 1 k-point): 11 s on 4 vCPUs (Intel Xeon).", "BoltzTraP2, band interpolation and Boltzmann transport (12 atoms, 8 bands, 623 irreducible k-points): 21 s on 4 vCPUs (AMD EPYC).", "Together these used 26 vCPU-minutes."]}}